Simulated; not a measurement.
{"formula": "Pb2CdI6", "space_group": "P-31m", "property": "band gap", "method": {"name": "HSE06, without phonons or spin–orbit coupling, but for the values that name the coupling", "program": "dft", "known_error": "In our tests on 56 compounds of Tl, Pb or Bi, HSE06 without spin–orbit coupling missed the measured gap by 0.5 eV on average, and was usually too wide."}, "notes": ["HSE06's band edges were sought on its k-mesh, at points where the ground state's bands lie at or near their edges, and where its own levels pointed to a narrower gap. So a place that symmetry doesn't fix is usually taken from those bands, and is only rough.", "The change that spin–orbit coupling makes to the gap is from HSE06 made self-consistent with it.", "If this is a halide perovskite, its gap with the coupling is far too narrow: in our tests by 0.5 eV with germanium, and in static cubic cells by 1.1 to 2.1 with tin and 1.5 with lead.", "Coordinates of k are in the reciprocal axes of the conventional cell."], "structure": {"cell": {"a": 7.752, "c": 7.023}, "sites": [["Pb", "2c", "1/3", "2/3", 0], ["Cd", "1a", 0, 0, 0], ["I", "6k", 0.3127, 0, 0.2576]], "relaxed_in": "r²SCAN+rVV10", "starting_structure": "a calculated one, made by putting other elements into a structure from the Materials Project or the Crystallography Open Database and relaxing it with the learned potential PET-OMat"}, "values": {"band_gap_eV": 3.05, "gap_type": "indirect", "valence_top_at": "A", "conduction_bottom_at": "near k = (0.66, −0.33, 0.36)", "least_direct_gap_eV": 3.3, "least_direct_gap_at": "A", "band_gap_with_spin_orbit_eV": 2.54, "gap_type_with_spin_orbit": "direct, or nearly so", "least_direct_gap_with_spin_orbit_eV": 2.54}, "ground_state": {"method": "r²SCAN+rVV10", "program": "dft", "energy_above_hull_meV_per_atom": 11, "band_gap_eV": 2.57, "band_gap_with_spin_orbit_eV": 2.19, "magnetic_order": "none"}, "run_times": {"this_property": ["HSE06 single point with band energies, 2 runs (9 atoms): 24 s (36 k-points, bands at 4 k-points) and 44 s (12 k-points, bands at 2 k-points) on 16 vCPUs (AMD EPYC).", "HSE06+SOC single point with band energies (9 atoms, 12 k-points, bands at 2 k-points): 77 s on 32 vCPUs (AMD EPYC).", "Together these used 59 vCPU-minutes."]}}